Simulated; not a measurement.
{"formula": "BaYCo4P4", "space_group": "P4/mmm", "property": "orbital make-up of the electronic states", "method": {"name": "r²SCAN, with Löwdin's projections of the states", "program": "our DFT code", "known_error": "In our tests on 61 crystals, our DFT code and VASP agreed within 0.05 eV on a centre and 1 point on a share nine times in ten, but another choice of orbitals often changes a share by 10 to 60% of itself, and typically moves a centre by 0.1 eV, or by 0.3 for an early metal's d and 0.7 for a metal's p."}, "notes": ["Our DFT code projects the states on free atoms' orbitals, made orthogonal by Löwdin's method, and our own script averages over energy, so counts and shares are approximate.", "A shell's centre is the mean energy of the middle 80% of its filled states, over all its element's atoms, and its marks are the means around their 10% and 90% points. Its count includes its share of the bonds, so a formally empty shell has one too.", "Energies are from the Fermi level, and states are counted down to −12 eV, or −17 for Ba 5p, Y 4d and P 3p. A shell may have gaps between its marks, so its centre is a mean and needn't be a level. Weight in a distant band can pull a mark far out, and the centre too.", "Densities of states are of both spins, and are converged to about 5%, except beside narrow peaks and in dips. Those at the Fermi level are averaged over about 0.1 eV, so beside a steep edge they take in its tail.", "The rest of the states lies in shells that aren't named, such as most elements' outer s, or in no orbital, as between the atoms. Most metals' empty p shells aren't projected on, so their neighbours' counts and shares take in part of that weight.", "The empty d shell of Ba is projected on for the shares, and not for the counts.", "The d shells of Ba and Y are wide enough to take in part of the neighbours' states, so their weight in the filled states and at the Fermi level can be too high.", "These states are calculated without spin–orbit coupling, which would split Ba 5p.", "The remaining notes are on the crystal's structure and ground state.", "r²SCAN puts the magnetic metals Cr, Fe and Co too low in energy beside many of their compounds, so one that has been made can seem unstable, most of all where that element is among its competing phases.", "r²SCAN can give a metal moments that are too large, or that the real one lacks, and can choose the wrong order."], "caution": "The crystal's structure or ground state is in some doubt; see the notes after the results.", "values": {"filled_shells": {"Ba 5p": {"electrons_per_atom": 6.0, "centre_eV": -13.73, "lower_mark_eV": -14.3, "upper_mark_eV": -12.5}, "Y 4d": {"electrons_per_atom": 2.3, "centre_eV": null, "lower_mark_eV": null, "upper_mark_eV": -0.4}, "Co 3d": {"electrons_per_atom": 8.0, "centre_eV": -2.3, "lower_mark_eV": -4.7, "upper_mark_eV": -0.8}, "P 3p": {"electrons_per_atom": 3.9, "centre_eV": -4.62, "lower_mark_eV": -6.8, "upper_mark_eV": -1.8}}, "states_at_the_fermi_level_per_eV_per_atom": 0.45, "mean_states_per_eV_per_atom_in_ranges_from_the_fermi_level": {"−1.5 to 0 eV": 0.84, "−0.3 to 0 eV": 0.52, "0 to 0.3 eV": 0.46, "0 to 1.5 eV": 0.53}, "shares_at_the_fermi_level_percent": {"Co 3d": 53, "P 3p": 20, "Y 4d": 9, "Ba 5d": 8, "the rest": 10}, "states_at_the_fermi_level_per_eV_per_atom_of_its_element": {"Ba 5d": 0.36, "Y 4d": 0.4, "Co 3d": 0.59, "P 3p": 0.23}}, "structure": {"cell": {"a": 3.825, "c": 10.856}, "sites": [["Ba", "1a", 0, 0, 0], ["Y", "1d", 0.5, 0.5, 0.5], ["Co", "4i", 0, 0.5, 0.2841], ["P", "2g", 0, 0, 0.3842], ["P", "2h", 0.5, 0.5, 0.1809]], "relaxed_in": "r²SCAN", "starting_structure": "a calculated one, made by putting other elements into a structure from the Materials Project or the Crystallography Open Database and relaxing it with the learned potential PET-OMat"}, "ground_state": {"method": "r²SCAN", "program": "our DFT code", "energy_above_hull_meV_per_atom": 15, "magnetic_order": "ferromagnetic", "kind_of_order_is_decided_in_this_method": false}, "notes_on_the_results": {"notes": ["Part of Y 4d lies far down, among the s bands, which pull its lower mark down to −10.4 eV, and can pull its centre too, which comes out at −3.57 eV, so neither is given as a value.", "Within 1.5 eV of the Fermi level the density of states, per eV and atom and averaged over about 0.1 eV, is highest (1.13) at the lower end of that range. Within 1.5 eV of the Fermi level it is lowest (0.35) at +0.60 eV.", "The remaining notes are on the crystal's structure and ground state.", "The magnetic order is undecided, since the lowest states are too close to rank with confidence."]}, "run_times": {"this_property": ["Our DFT code, r²SCAN single point with density of states, 2 runs (10 atoms, 324 k-points, 1,734-point k-mesh for the density of states, spin-polarised): 36 s each on 16 vCPUs (AMD EPYC).", "Of these, the runs added for the analysis of the shells (methods run: r²SCAN) used 9.6 vCPU-minutes.", "Of these, the runs added for the analysis of the Fermi level (methods run: r²SCAN) used 9.6 vCPU-minutes.", "A calculation may also rest on runs that weren't added for it."]}}